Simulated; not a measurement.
{"formula": "CoClF2", "space_group": "P-1", "property": "band gap", "method": {"name": "HSE06, without phonons or spin–orbit coupling", "program": "dft", "known_error": "In our tests on 44 magnetic insulators of 3d metals, HSE06 missed the measured gap, mostly an edge of absorption, by 0.7 eV on average, and was usually too wide."}, "notes": ["Whether the gap is direct is judged in the zone of the magnetic cell, which is twice as large as the crystal's primitive cell and folds its bands.", "Excitations within a partly filled d shell can absorb light far below this gap.", "The remaining notes are on the crystal's structure and ground state.", "r²SCAN+U+rVV10 can choose the wrong magnetic order, or give one to a crystal that really has none."], "caution": "The crystal's structure or ground state is in some doubt; see the notes after the results.", "structure": {"cell": {"a": 3.264, "b": 5.391, "c": 7.469, "alpha": 83.72, "beta": 83.65, "gamma": 90.05}, "sites": [["Co", "2i", 0.2512, 0.249, 0.0039], ["Cl", "2i", 0.4106, 0.6715, 0.5222], ["F", "2i", 0.2168, 0.5708, 0.1219], ["F", "2i", 0.2802, 0.9381, 0.8726]], "relaxed_in": "r²SCAN+U+rVV10 (U = 2.3 eV on Co)", "starting_structure": "a calculated one from the Alexandria database"}, "values": {"band_gap_eV": 3.3, "gap_type": "direct", "least_direct_gap_eV": 3.3, "sizes_of_the_largest_moments_within_atomic_spheres_μB": {"Co": 2.65}}, "ground_state": {"method": "r²SCAN+U+rVV10", "program": "dft", "energy_above_hull_meV_per_atom": 83, "band_gap_eV": 2.04, "magnetic_order": "antiferromagnetic", "kind_of_order_is_decided_in_this_method": false}, "notes_on_the_results": {"notes": ["The remaining notes are on the crystal's structure and ground state.", "The magnetic order is undecided, since the lowest states are too close to rank with confidence."]}, "run_times": {"this_property": ["HSE06 single point with band energies (16 atoms, 36 k-points, bands at 5 k-points, spin-polarised): 47 s on 16 vCPUs (Intel Xeon)."]}}